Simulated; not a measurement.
{"material": "amorphous Ge₃₆As₃₃Se₃₁", "family": "selector and phase-change alloys", "design": {"base": "Se", "second": "As", "second_percent": 33, "third": "Ge", "third_percent": 36, "fourth": null, "fourth_percent": 0}, "nominal_atomic_percent": {"As": 33.0, "Ge": 36.0, "Se": 31.0}, "method": "One cell of this glass, which learned potentials quenched from the melt and DFT then relaxed. One cell's values scatter about the glass's. The melts were cooled under a load, which was chosen to bring six trial glasses near their measured densities. So fast a quench leaves more disorder than a real glass has, and the composition may really crystallise or unmix. VASP then calculated the cells in r²SCAN+rVV10 at one k-point, without spin. A cell counts as relaxed if no force is over 0.15 eV/Å. A learned potential proposes how the ions follow a strain or a field, and directions in which it slides are pinned. That can leave one cell's modulus a fifth too high. The moduli are Voigt's averages, an upper bound. Neighbours are counted within 0.4 Å of the sum of their covalent radii but not across four-membered rings, and their means are over the atoms. The mean bond length averages each kind of bond's median. The formation energy is from the elements' crystals and molecules, whose runs had their own cutoff and k-meshes, with no correction. The electrons' responses are plain r²SCAN's. The spectrum is of independent electrons on a finer mesh, with the empty bands raised by HSE06's shift. Tauc's line is fitted where α is 100,000 to 400,000 per cm. The index is at 1550 nm, from that spectrum alone. The index leaves out the defects' absorption, below the Tauc gap or under 0.25 eV in r²SCAN. A nearly gapless cell's index can be a fifth from the others'.", "check_against_measurements": {"summary": "Against measurements on chalcogenide films and glasses, this method's mean error, and its root-mean-square error in a change, were: density 3% low and 4% (32 cases, and 1 with no value); Young's modulus 14% low and 20% (32 cases); index 7% high and 11% (18 cases); dielectric constant κ 4% high and 24% (8 cases, and 2 with no value); Tauc gap 22% low and 29% (27 cases). Over amorphous materials of all sorts, they were 1% high and 2% for 50 bond lengths, and 1% high and 13% for 53 coordination numbers. Between like materials the Tauc gap did no better than predicting no change. There were too few cases to judge dielectric constant κ. No formation energy or thermal conductivity was compared.", "properties": {"density": {"bar": "met", "least_change_taken_as_resolved": "10%"}, "Young's modulus": {"bar": "missed, with an error in a change of 20%, against a bar of 13% and 44% for predicting no change", "least_change_taken_as_resolved": "22%"}, "refractive index": {"bar": "missed, with an error in a change of 11%, against a bar of 3.5% and 22% for predicting no change", "least_change_taken_as_resolved": "13%"}, "mean bond length": {"bar": "missed, with an error in a change of 2.7% among films, against a bar of 2% and 22% for predicting no change", "least_change_taken_as_resolved": "4%"}, "mean coordination number": {"bar": "missed, with an error in a change of 13% (15% among films), against a bar of 10% and 69% for predicting no change", "least_change_taken_as_resolved": "17%"}}, "failed": {"Tauc gap, between like materials": "an error in a change of 29%, against a bar of 9% and 24% for predicting no change"}}, "atoms_in_the_cell": {"As": 32, "Ge": 35, "Se": 30}, "density_g_per_cm3": 4.901, "youngs_modulus_gpa": 37.923, "mean_coordination": 3.031, "mean_bond_length_angstrom": 2.463, "formation_energy_ev_per_atom": -0.036, "bulk_modulus_gpa": 26.842, "shear_modulus_gpa": 14.995, "failures": [], "structure_from_the_learned_potential": {"cubic_cell_side_angstrom": 13.53, "positions_angstrom": {"As": [[4.829, 7.518, 9.913], [3.704, 5.486, 13.435], [11.26, 4.097, 7.992], [13.413, 11.458, 9.41], [5.706, 3.746, 9.98], [6.95, 12.959, 3.123], [2.086, 1.901, 0.791], [10.854, 0.458, 5.417], [12.933, 5.887, 8.282], [5.018, 10.002, 10.184], [6.594, 7.407, 11.632], [7.496, 13.419, 6.947], [9.232, 4.512, 11.004], [6.94, 4.922, 11.875], [10.126, 0.451, 11.347], [4.654, 11.311, 6.005], [13.504, 5.223, 10.627], [6.395, 2.576, 2.056], [9.605, 12.997, 8.157], [7.014, 11.014, 6.661], [4.091, 3.055, 13.318], [2.176, 3.396, 2.733], [9.834, 1.924, 2.073], [11.678, 8.0, 8.553], [8.192, 2.656, 3.811], [8.866, 12.06, 10.393], [10.182, 10.084, 11.16], [10.091, 4.021, 0.875], [2.213, 4.522, 9.678], [9.233, 7.639, 8.26], [9.357, 1.622, 9.308], [13.159, 12.888, 2.895]], "Ge": [[2.061, 12.578, 9.007], [12.397, 13.519, 10.424], [3.3, 10.588, 11.891], [12.516, 12.021, 0.683], [13.432, 3.549, 3.997], [8.459, 0.421, 4.777], [3.537, 2.866, 10.962], [5.833, 8.374, 0.563], [4.771, 5.725, 4.415], [3.52, 8.877, 4.167], [3.015, 6.296, 11.168], [11.479, 11.837, 4.396], [1.747, 12.168, 4.364], [7.418, 10.852, 4.211], [12.03, 8.533, 6.153], [7.009, 1.667, 10.266], [4.969, 13.414, 4.579], [11.902, 1.575, 3.446], [8.866, 8.032, 10.651], [6.888, 7.094, 4.776], [0.81, 11.077, 11.667], [9.164, 5.206, 8.607], [13.439, 1.22, 7.173], [8.573, 4.87, 5.08], [9.761, 10.16, 3.622], [1.528, 5.041, 0.965], [3.782, 7.891, 6.448], [9.398, 10.378, 13.482], [6.414, 12.283, 11.653], [12.475, 5.924, 3.352], [3.65, 10.851, 8.272], [3.437, 0.369, 10.633], [7.63, 4.447, 0.853], [9.915, 5.549, 2.858], [4.617, 3.447, 3.583]], "Se": [[7.209, 1.009, 12.533], [5.441, 0.056, 9.28], [1.773, 10.014, 3.163], [7.851, 6.605, 1.823], [7.485, 4.208, 7.291], [0.102, 7.179, 5.057], [2.225, 8.943, 7.869], [13.526, 6.761, 1.325], [9.913, 8.298, 5.074], [4.909, 2.113, 5.531], [3.477, 6.906, 2.803], [0.898, 7.391, 11.283], [0.303, 3.257, 13.434], [3.941, 12.772, 12.754], [3.416, 13.253, 2.846], [10.888, 4.342, 5.634], [10.382, 8.981, 1.623], [13.136, 9.88, 13.364], [5.877, 9.19, 3.346], [3.332, 5.595, 6.323], [3.454, 9.026, 0.077], [2.286, 0.587, 7.288], [12.709, 10.827, 6.159], [0.751, 3.363, 6.194], [7.058, 10.669, 0.291], [10.244, 6.493, 11.882], [6.091, 8.045, 6.964], [0.227, 13.367, 12.574], [10.187, 12.514, 0.669], [13.391, 1.961, 9.636]]}}, "structure_relaxed_by_dft": {"cubic_cell_side_angstrom": 13.529, "positions_angstrom": {"As": [[4.873, 7.446, 10.117], [3.659, 5.416, 13.383], [11.256, 3.991, 7.935], [13.401, 11.418, 9.395], [5.758, 3.687, 9.838], [7.249, 12.935, 2.856], [2.083, 1.921, 0.733], [10.925, 0.473, 5.26], [12.95, 5.749, 8.175], [4.903, 9.856, 10.561], [6.657, 7.343, 11.864], [7.62, 13.396, 6.856], [9.289, 4.523, 11.025], [6.94, 4.854, 11.828], [10.064, 0.42, 11.298], [4.804, 11.715, 6.219], [13.508, 5.002, 10.526], [6.469, 2.6, 1.946], [9.75, 13.039, 8.08], [7.142, 10.996, 6.512], [4.123, 3.007, 13.231], [2.256, 3.391, 2.697], [9.929, 2.137, 1.995], [11.768, 7.89, 8.597], [8.258, 2.675, 3.754], [8.823, 12.021, 10.274], [10.142, 10.086, 11.152], [10.094, 4.314, 0.919], [2.267, 4.454, 9.591], [9.31, 7.615, 8.247], [9.34, 1.63, 9.241], [13.166, 12.916, 2.707]], "Ge": [[2.147, 12.283, 8.977], [12.347, 13.522, 10.311], [3.176, 10.511, 12.149], [12.329, 12.069, 0.546], [13.497, 3.551, 3.979], [8.553, 0.428, 4.66], [3.609, 2.775, 10.827], [4.703, 7.812, 0.992], [4.832, 5.858, 4.263], [3.898, 9.786, 4.96], [2.953, 6.225, 11.159], [11.558, 11.818, 4.312], [1.75, 12.83, 4.288], [7.51, 10.85, 4.051], [12.116, 8.525, 6.199], [6.97, 1.555, 10.201], [5.227, 13.416, 4.283], [11.983, 1.599, 3.321], [8.804, 8.019, 10.639], [6.877, 7.251, 4.821], [0.783, 11.124, 11.642], [9.191, 5.18, 8.587], [0.017, 0.998, 7.094], [8.582, 4.845, 5.08], [9.839, 10.104, 3.552], [1.522, 5.083, 1.042], [3.793, 7.835, 6.554], [9.241, 10.416, 13.442], [6.449, 12.189, 11.841], [12.467, 5.967, 3.5], [3.698, 10.418, 8.435], [3.453, 0.266, 10.522], [7.623, 4.492, 0.801], [9.68, 5.929, 2.87], [4.744, 3.544, 3.465]], "Se": [[7.195, 1.058, 12.533], [5.471, 13.463, 9.205], [1.873, 10.365, 3.968], [7.506, 6.638, 1.765], [7.467, 4.153, 7.263], [0.255, 7.31, 5.063], [2.226, 8.449, 8.219], [13.488, 6.764, 1.389], [9.999, 8.29, 5.083], [5.103, 2.127, 5.337], [3.285, 7.076, 2.896], [0.773, 7.2, 11.338], [0.284, 3.328, 13.456], [3.976, 12.766, 12.733], [3.539, 13.405, 2.632], [10.918, 4.357, 5.574], [10.351, 8.943, 1.499], [12.933, 9.935, 13.212], [5.78, 9.25, 3.396], [3.359, 5.555, 6.123], [2.755, 9.299, 0.562], [2.401, 0.319, 7.212], [12.579, 10.876, 6.244], [0.787, 3.191, 6.185], [6.945, 10.56, 0.281], [10.283, 6.524, 11.846], [6.131, 7.913, 7.088], [0.132, 13.412, 12.493], [9.997, 12.545, 0.724], [0.003, 1.879, 9.51]]}}, "run_times": ["melt and quench on a learned NEP in LAMMPS, and an anneal on PET-MAD-S 1.6, 6 runs (97 to 103 atoms): 783 to 1,622 s each on 4 vCPUs (AMD EPYC, Intel Xeon).", "r²SCAN+rVV10 relaxation in VASP, 6 runs (97 to 103 atoms): 679 to 1,592 s each on 16 vCPUs (AMD EPYC, Intel Xeon).", "r²SCAN response to a field in VASP, with no result: 4,058 s on 16 vCPUs (Intel Xeon).", "r²SCAN+rVV10 elastic constants in VASP, 6 runs (97 to 103 atoms): 664 to 1,262 s each on 16 vCPUs (AMD EPYC, Intel Xeon).", "HSE06 levels in VASP, 4 runs (97 to 103 atoms): 158 to 202 s each on 16 vCPUs (AMD EPYC, Intel Xeon).", "r²SCAN optical spectrum in VASP, 4 runs (97 to 103 atoms): 388 to 799 s each on 16 vCPUs (AMD EPYC, Intel Xeon).", "r²SCAN response to a field in VASP, 3 runs (97 to 103 atoms): 2,618 to 3,040 s each on 16 vCPUs (AMD EPYC).", "r²SCAN+rVV10 force constants in VASP, 3 runs (97 to 103 atoms): 459 to 883 s each on 16 vCPUs (AMD EPYC, Intel Xeon)."]}